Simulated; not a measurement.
{"formula": "Dy3Au3Sb4", "space_group": "I-43d", "property": "phonon spectrum", "method": {"name": "harmonic phonons by finite displacements in r²SCAN", "program": "Our DFT code for the forces and phonopy 4.13 for the interpolation, with our own scripts for the force constants and sums", "known_error": "In our tests of r²SCAN on insulators without moments, the highest optical frequency at Γ, without any longitudinal shift, was typically 1.3% from the measured one (91 crystals) and the entropy at 298 K 1.2% (62), with nine in ten within about 6 and 4%, but one soft polar mode was 30% too low."}, "notes": ["The force constants are from frozen waves at 3 distinct wavevectors, on a superlattice that is at least 17 Å across.", "The LO–TO splitting is from Born charges and ε∞ found by perturbation theory in our DFT code with r²SCAN.", "The sums over the modes are given whether or not the crystal survives to each temperature, and leave out anharmonicity and thermal expansion.", "The sums also lack the part of the 4f electrons that are held in the core.", "An instability between the calculated wavevectors could be missed, as could a weak one to a uniform strain.", "The Debye temperature is that of a Debye spectrum with the same mean frequency, and can lie far from the usual one, which rests on the sound waves.", "The dispersion's lines are in the reciprocal axes of the conventional cell, and run from Γ up to the wave that doubles the primitive cell. A point with * is interpolated, which is least sure for the lowest branches, and can make a real mode imaginary. At ζ = 0 the longitudinal modes have their shift for that direction.", "Our tests of these vibrations against measurement had no crystal with a partly filled 4f shell in the core.", "The values leave out spin–orbit coupling.", "The remaining notes are on the crystal's structure and ground state.", "Dy is calculated as trivalent, with its 4f electrons held in the core, so their moment and levels are left out. Its PAW file is pslibrary's, regenerated with an added f projector that was set by agreement with VASP.", "The ground state's values with spin–orbit coupling are our DFT code's without it, plus the changes that VASP finds in r²SCAN, since our DFT code can't add it with our PAW files that hold 4f electrons in the core."], "caution": "The crystal's structure or ground state is in some doubt; see the notes after the results.", "structure": {"cell": {"a": 9.878}, "sites": [["Dy", "12a", 0.375, 0, 0.25], ["Au", "12b", 0.875, 0, 0.25], ["Sb", "16c", 0.0874, 0.0874, 0.0874]], "relaxed_in": "r²SCAN", "starting_structure": "a calculated one from the Materials Project"}, "values": {"has_imaginary_modes": false, "highest_frequency_cm-1": 174, "optical_frequencies_at_gamma_cm-1": [50, 50, 50, 51, 51, 51, 59, 59, 59, 62, 68, 68, 68, 69, 69, 74, 74, 90, 90, 90, 91, 91, 91, 96, 100, 100, 100, 102, 102, 102, 108, 108, 108, 111, 119, 119, 119, 120, 120, 120, 135, 143, 143, 143, 144, 144, 144, 147, 147, 152, 152, 152, 166, 166, 166, 174, 174], "frequencies_at_zone_boundary_cm-1": {"N": [38, 38, 41, 41, 49, 49, 51, 51, 59, 59, 62, 62, 67, 67, 68, 68, 68, 68, 78, 78, 86, 86, 89, 89, 94, 94, 96, 96, 100, 100, 101, 101, 102, 102, 107, 107, 109, 109, 121, 121, 124, 124, 126, 126, 139, 139, 143, 143, 145, 145, 149, 149, 149, 149, 161, 161, 169, 169, 173, 173], "H": [44, 44, 44, 44, 51, 51, 51, 51, 51, 51, 57, 57, 77, 77, 77, 77, 77, 77, 84, 84, 84, 84, 84, 84, 85, 85, 97, 97, 97, 97, 103, 103, 103, 103, 103, 103, 116, 116, 116, 116, 116, 116, 128, 128, 141, 141, 141, 141, 145, 145, 145, 145, 145, 145, 169, 169, 169, 169, 169, 169]}, "dispersion_cm-1": {"(ζ, 0, 0)": {"ζ = 0": [0, 0, 0, 50, 50, 51, 51, 51, 51, 59, 59, 60, 62, 68, 68, 68, 69, 69, 74, 74, 90, 90, 90, 91, 91, 91, 96, 100, 100, 102, 102, 102, 102, 108, 108, 111, 113, 119, 119, 119, 120, 120, 124, 135, 143, 143, 143, 144, 144, 144, 147, 147, 152, 152, 152, 166, 166, 166, 174, 174], "ζ = 1/2*": [30, 30, 46, 46, 49, 51, 51, 51, 54, 59, 61, 61, 63, 68, 68, 68, 71, 71, 74, 77, 86, 86, 89, 91, 91, 91, 96, 96, 100, 100, 101, 101, 102, 106, 107, 107, 111, 118, 118, 118, 120, 125, 125, 128, 140, 142, 142, 143, 143, 144, 146, 148, 148, 152, 157, 168, 168, 169, 171, 174], "ζ = 1": [44, 44, 44, 44, 51, 51, 51, 51, 51, 51, 57, 57, 77, 77, 77, 77, 77, 77, 84, 84, 84, 84, 84, 84, 85, 85, 97, 97, 97, 97, 103, 103, 103, 103, 103, 103, 116, 116, 116, 116, 116, 116, 128, 128, 141, 141, 141, 141, 145, 145, 145, 145, 145, 145, 169, 169, 169, 169, 169, 169]}, "(ζ, ζ, 0)": {"ζ = 0": [0, 0, 0, 50, 50, 51, 51, 51, 51, 59, 59, 60, 62, 68, 68, 68, 69, 69, 74, 74, 90, 90, 90, 91, 91, 91, 96, 100, 100, 102, 102, 102, 102, 108, 108, 111, 113, 119, 119, 119, 120, 120, 124, 135, 143, 143, 143, 144, 144, 144, 147, 147, 152, 152, 152, 166, 166, 166, 174, 174], "ζ = 1/4*": [22, 23, 41, 48, 48, 50, 50, 52, 52, 60, 61, 61, 62, 66, 66, 68, 69, 69, 74, 75, 88, 89, 89, 91, 92, 92, 98, 99, 99, 101, 101, 101, 101, 107, 108, 108, 111, 116, 119, 120, 122, 122, 123, 131, 142, 143, 143, 143, 144, 145, 147, 149, 150, 151, 152, 166, 167, 168, 173, 174], "ζ = 1/2": [38, 38, 41, 41, 49, 49, 51, 51, 59, 59, 62, 62, 67, 67, 68, 68, 68, 68, 78, 78, 86, 86, 89, 89, 94, 94, 96, 96, 100, 100, 101, 101, 102, 102, 107, 107, 109, 109, 121, 121, 124, 124, 126, 126, 139, 139, 143, 143, 145, 145, 149, 149, 149, 149, 161, 161, 169, 169, 173, 173]}, "(ζ, ζ, ζ)": {"ζ = 0": [0, 0, 0, 50, 50, 51, 51, 51, 51, 59, 59, 60, 62, 68, 68, 68, 69, 69, 74, 74, 90, 90, 90, 91, 91, 91, 96, 100, 100, 102, 102, 102, 102, 108, 108, 111, 113, 119, 119, 119, 120, 120, 124, 135, 143, 143, 143, 144, 144, 144, 147, 147, 152, 152, 152, 166, 166, 166, 174, 174], "ζ = 1/2*": [36, 36, 45, 45, 45, 45, 50, 50, 59, 59, 59, 59, 66, 66, 71, 71, 71, 71, 79, 79, 88, 88, 88, 88, 95, 95, 95, 95, 98, 98, 99, 99, 104, 104, 104, 104, 113, 113, 113, 113, 128, 128, 128, 128, 137, 137, 145, 145, 145, 145, 146, 146, 152, 152, 164, 164, 164, 164, 174, 174], "ζ = 1": [44, 44, 44, 44, 51, 51, 51, 51, 51, 51, 57, 57, 77, 77, 77, 77, 77, 77, 84, 84, 84, 84, 84, 84, 85, 85, 97, 97, 97, 97, 103, 103, 103, 103, 103, 103, 116, 116, 116, 116, 116, 116, 128, 128, 141, 141, 141, 141, 145, 145, 145, 145, 145, 145, 169, 169, 169, 169, 169, 169]}}, "density_of_states": {"bin_width_cm-1": 10, "percent_of_modes": [0, 0, 1, 2, 7, 8, 10, 6, 6, 10, 11, 5, 7, 2, 12, 3, 6, 3]}, "mean_frequency_cm-1": 102, "mean_frequency_by_element_cm-1": {"Dy": 89, "Au": 89, "Sb": 122}, "debye_temperature_of_the_mean_frequency_K": 196, "widest_gap_cm-1": 0, "zero_point_energy_meV_per_atom": 19.0, "vibrational_free_energy_meV_per_atom": {"50 K": 18, "100 K": 10, "200 K": -19, "298 K": -60, "600 K": -231, "1000 K": -518}, "vibrational_entropy_J_per_K_mol_atoms": {"50 K": 7.9, "100 K": 19.9, "200 K": 35.4, "298 K": 45.0, "600 K": 62.3, "1000 K": 75.0}, "isochoric_heat_capacity_J_per_K_mol_atoms": {"50 K": 13.2, "100 K": 20.6, "200 K": 23.7, "298 K": 24.4, "600 K": 24.8, "1000 K": 24.9}, "isochoric_specific_heat_at_298_K_J_per_g_K": 0.156, "mean_on_site_force_constant_N_per_m": {"Dy": 82, "Au": 113, "Sb": 116}, "rms_displacement_along_one_axis_at_298_K_Å": {"Dy": 0.094, "Au": 0.095, "Sb": 0.084}, "rms_displacement_along_one_axis_at_0_K_Å": {"Dy": 0.036, "Au": 0.035, "Sb": 0.036}}, "ground_state": {"method": "r²SCAN", "program": "our DFT code", "energy_above_hull_meV_per_atom": 0, "magnetic_order_without_4f_moments": "none"}, "notes_on_the_results": {"notes": ["The optical frequencies at Γ are without the shift of the longitudinal modes, which takes none above the highest.", "The zone's boundary is listed only where a wave doubles the cell. The softest mode there has 47% of its kinetic energy on Au, 34% on Dy and 20% on Sb, and moves the atoms mostly across the wavevector. Au moves furthest.", "The spectrum has no gap wider than 6 cm⁻¹.", "The remaining notes are on the crystal's structure and ground state.", "Without spin–orbit coupling, a narrow gap in r²SCAN of a compound of Sb, Te, Hg or Tl can be too wide as well as too narrow."]}, "run_times": {"this_property": ["Our DFT code, r²SCAN single point (20 atoms, 6×6×6 k-mesh): 57 s on 4 vCPUs (AMD EPYC).", "Our DFT code, r²SCAN single point, 24 runs: from 83 s (20 atoms, 6×6×6 k-mesh) to 4.9 min (40 atoms, 108 k-points) on 16 vCPUs (AMD EPYC), summing to 81 min.", "Our DFT code, r²SCAN DFPT permittivity and Born charges with their ground state (20 atoms, 4×4×4 k-mesh, 8×8×8 k-mesh for the field's response in a reduced basis): 6.3 min on 16 vCPUs (AMD EPYC).", "phonopy, phonon spectrum and thermal properties from given force constants (20 atoms): 3 s on 4 vCPUs (Intel Xeon).", "phonopy, phonon density of states from given force constants (20 atoms): 2 s on 4 vCPUs (Intel Xeon).", "phonopy, phonon dispersion from given force constants (20 atoms): 2 s on 4 vCPUs (Intel Xeon).", "Together these used 23 vCPU-hours."]}}